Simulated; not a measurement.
{"formula": "Ta2Nb5Ga", "space_group": "I4/mmm", "property": "electric field gradients and quadrupole couplings", "method": {"name": "r²SCAN", "program": "dft", "known_error": "In our tests on 74 crystals, 83 quadrupole couplings of various elements lay typically 10% from the measured ones, and within 25% four times in five, though small ones can be far off."}, "notes": ["The gradients are for atoms at rest. Vzz is the tensor's principal value of largest size. A coupling is the size of eQVzz/h, for the isotope's tabulated quadrupole moment Q (Stone, IAEA, INDC(NDS)-0833, 2021). A site's number counts its element's sites in the structure's order.", "Spin–orbit coupling is left out, which can move the gradients at and beside Ta. In our tests it moved some heavy elements' by next to nothing, and Bi's in Bi₂Se₃ by over half."], "caution": "Some of these results are doubtful; see the notes after them.", "values": {"sites": {"Ta": {"Vzz_1e21_V_per_m2": 9.61, "asymmetry": 0.0, "isotope": "181Ta", "quadrupole_coupling_size_MHz": 737, "highest_NQR_line_MHz": 158}, "Nb1": {"Vzz_1e21_V_per_m2": -9.53, "asymmetry": 0.0, "isotope": "93Nb", "quadrupole_coupling_size_MHz": 73.7, "highest_NQR_line_MHz": 12.3}, "Nb2": {"Vzz_1e21_V_per_m2": -1.58, "asymmetry": 0.65, "isotope": "93Nb", "quadrupole_coupling_size_MHz": 12.3, "highest_NQR_line_MHz": 1.97}, "Ga": {"Vzz_1e21_V_per_m2": 1.19, "asymmetry": 0.0, "Vzz_axis": "along c", "isotope": "69Ga", "quadrupole_coupling_size_MHz": 4.92, "highest_NQR_line_MHz": 2.46}}}, "structure": {"cell": {"a": 4.642, "c": 13.194}, "sites": [["Ta", "4e", 0, 0, 0.2477], ["Nb", "2a", 0, 0, 0], ["Nb", "8g", 0, 0.5, 0.1254], ["Ga", "2b", 0, 0, 0.5]], "relaxed_in": "r²SCAN", "starting_structure": "a calculated one from the Alexandria database"}, "ground_state": {"method": "r²SCAN", "program": "dft", "energy_above_hull_meV_per_atom": 92, "magnetic_order": "none"}, "notes_on_the_results": {"notes": ["By Löwdin's projections, Ga's p orbital along the axis of Vzz holds 0.85 electrons, and the two across it 0.86 each on average. These counts move charge from anions to cations, so they compare only between sites with like neighbours, and to about 0.03 electron. In our tests an imbalance of under 0.2 electron followed the gradient poorly.", "At Ta, Nb1 and Nb2, a coarser mesh of k-points may change the gradient by up to a quarter, or by 0.04 × 10²¹ V/m² where it is small."]}, "run_times": {"this_property": ["r²SCAN single point with electric field gradients (8 atoms, 3,087 k-points): 7 s on 16 vCPUs (AMD EPYC).", "r²SCAN single point with electric field gradients (8 atoms, 1,600 k-points): 43 s on 4 vCPUs (Intel Xeon).", "r²SCAN single point (8 atoms, 800 k-points): 26 s on 4 vCPUs (Intel Xeon).", "Together these used 6.5 vCPU-minutes."]}}